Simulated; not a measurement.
{"formula": "SrRh2(P2O7)2", "space_group": "P-1", "property": "large polarons", "method": {"name": "r²SCAN, by Fröhlich's model and Feynman's solution of it, from the band masses, the Born charges and the vibrations at Γ", "program": "dft", "known_error": "In our tests on six simple semiconductors and halides, the electrons' coupling lay within 20% of the value that follows from measurements in five (listed by Devreese, arXiv:cond-mat/0004497) and was half of it in CuCl (whose measured phonon we took from memory), and holes, edges of d or f bands and compounds of Pb, Bi or Po weren't tested."}, "notes": ["Masses are in electron masses, at the polar phonons' energy from each band edge, and α is the Fröhlich coupling. The model leaves out short-range forces, which can trap a carrier whatever its α.", "Here k is in the reciprocal vectors of the cell that is given.", "The remaining notes are on the crystal's structure and ground state.", "In our tests on compounds of Rh, Ir, Pd, Pt or Au with oxygen or a halogen, the gap in r²SCAN was typically 30 to 50% narrower than HSE06's, which may itself be too wide."], "structure": {"cell": {"a": 4.785, "b": 7.136, "c": 7.758, "alpha": 91.18, "beta": 91.66, "gamma": 107.78}, "sites": [["Sr", "1a", 0, 0, 0], ["Rh", "1b", 0, 0, 0.5], ["Rh", "1e", 0.5, 0.5, 0], ["P", "2i", 0.0507, 0.6309, 0.7617], ["P", "2i", 0.3784, 0.7593, 0.3073], ["O", "2i", 0.0892, 0.3522, 0.0646], ["O", "2i", 0.1043, 0.8272, 0.677], ["O", "2i", 0.1759, 0.8901, 0.2968], ["O", "2i", 0.1789, 0.5404, 0.3488], ["O", "2i", 0.3377, 0.5852, 0.7839], ["O", "2i", 0.3969, 0.1974, 0.5471], ["O", "2i", 0.4986, 0.758, 0.124]], "relaxed_in": "r²SCAN", "starting_structure": "a guess, made by putting other elements into another crystal's structure, and relaxing or resizing it with learned potentials"}, "values": {"electron_frohlich_coupling": 3.81, "electron_polaron_binding_meV": 200, "electron_polaron_mass_m_e": 4.5, "hole_frohlich_coupling": 5.45, "hole_polaron_binding_meV": 307, "hole_polaron_mass_m_e": null, "mean_longitudinal_polar_phonon_meV": 51}, "ground_state": {"method": "r²SCAN", "program": "dft", "energy_above_hull_meV_per_atom": 0, "magnetic_order": "none"}, "notes_on_the_results": {"notes": ["ε∞ is 3.65 and ε₀ is 7.96, and 1/ε∞ − 1/ε₀, as a mean over directions, is 0.148. The longitudinal polar modes that screen most lie between 9 and 150 meV. One mean stands for them only roughly.", "Electrons, at Γ: the conductivity mass is 1.4, and α uses ⟨√m⟩² = 1.8. Summed over the polar modes, α is 3.81, and with a mean phonon of 50 meV the length √(ħ/2mω) is 6.6 Å. The polaron is bound by 200 meV, and its mass is 4.5. With the band's anisotropy, the coupling adds to the polaron's mass, to first order, as α = 4.93 would in a round band. By direction and band, the masses run from about 0.64 to 11 or more, so one mass stands for them only roughly. The band is no ellipsoid, and by a rough estimate its warping could change the polaron's mass by a tenth to a fifth. Another valley at the zone-boundary point k = (0.5, 0, −0.5), 0.09 eV further from the gap, is left out.", "Holes, at the zone-boundary point k = (0.5, 0, −0.5): the conductivity mass is 3.1, and α uses ⟨√m⟩² = 3.9. Summed over the polar modes, α is 5.45, and with a mean phonon of 52 meV the length √(ħ/2mω) is 4.4 Å. The polaron is bound by 307 meV, and its mass is 26. With the band's anisotropy, the coupling adds to the polaron's mass, to first order, as α = 7.12 would in a round band. By direction and band, the masses run from about 1.4 to 28 or more, so one mass stands for them only roughly. The polaron's mass counts as no value, since at so strong a coupling it rises steeply with any error in α, and the carrier may trap itself.", "Each band within 0.12 eV of an edge is calculated out to 0.4 Å⁻¹ from it, and interpolated smoothly between the calculated directions. The conductivity mass is from the carriers' mean squared speed in those bands, by Boltzmann's weights. Their kT is set to two fifths of the phonons' energy, so that a parabolic band's current would be carried at that energy.", "For the coupling and the range of masses, a band is taken as a parabola in each direction, which understates α and the polaron's mass where it flattens further out. Where it doesn't reach the phonons' energy, the parabola is fitted where it comes nearest to that, and is rough. In the coupling, a split-off band counts by its Boltzmann factor at 300 K, or is left out if it's over 0.04 eV away and flat in some direction. A polaron's mass is the conductivity mass times the factor that Feynman's whole solution gives for the ellipsoid that best fits its band."]}, "run_times": {"this_property": ["r²SCAN DFPT Γ-point phonons, permittivity and Born charges with their ground state (21 atoms, 60 k-points, further k-points of its own for the field's response): 2.7 min on 16 vCPUs (Intel Xeon).", "r²SCAN single point with band energies, 5 runs (21 atoms, 48 k-points): from 7 s (bands at 15 k-points) to 18 s (bands at 189 k-points) on 16 vCPUs (Intel Xeon), summing to 59 s.", "r²SCAN single point with band energies, 3 runs (21 atoms, 48 k-points): from 19 s to 26 s (both of those: bands at 7 k-points) on 4 vCPUs (Intel Xeon), summing to 70 s.", "r²SCAN single point with band energies (21 atoms, 48 k-points, bands at 190 k-points): 48 s on 4 vCPUs (Intel Xeon).", "Together these used 67 vCPU-minutes."]}}